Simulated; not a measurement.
{"step": "H2O* + I* → HI* + OH*", "face": "Al₃Sc(111)", "about": "Part of a network of reactions for the thermal atomic layer deposition of Al3Sc on itself. The slab was cut from the crystal at rev-vdW-DF2's lattice (a = 4.094 Å), and is 7.3 Å thick, with its lowest 50% of atoms held and Al and Sc outermost. In rev-vdW-DF2 it had the lowest surface energy of 9 endings of 5 low-index faces that aren't polar, each in its smallest cell, at chemical potentials midway between those of the film's equilibria with its two neighbouring solids. In rev-vdW-DF2's tests of this slab with Cl, CO and an adatom, a finer k-mesh than the energies' moved an energy of adsorption by up to 0.03 eV (2.3%), a wider cell (where the site was the same) by 0.04 eV (2.8%), and more held layers by 0.11 eV (7.6%), where the percentages are of those energies' mean size.", "method": "Plane-wave PAW DFT in our DFT code. rev-vdW-DF2 made the structures and vibrations, from starts that learned potentials proposed, and r²SCAN+rVV10, optB88-vdW and RPBE are single points on those structures. optB88-vdW is close kin to rev-vdW-DF2, so their agreement shows little, and RPBE has no dispersion, so it binds large fragments too weakly. A star marks what is adsorbed. Each fragment is alone in its cell on a clean face, where a film that grows is crowded and rough. Energies are electronic, with no zero-point energy unless they say so. The slab is Al48Sc16, with its lowest 32 atoms held, in a cell of 1.16 nm² by 25 Å, with a dipole correction. Its k-mesh is 2×2 shifted for structures and 3×3 shifted for energies, which are extrapolated from a Gaussian smearing of 0.2 eV. Each energy had a search for lower electronic states. rev-vdW-DF2's also tested for a magnet, and the other methods have spin only where it found one. Wavenumbers are with the slab held still, so by the reduced mass the stretch of a bond to one of its atoms is too low, by up to about half where that atom is much the lighter. Reactants and products are each at their lowest found, and apart, from runs that aren't among those timed here. Atoms count as bonded within 1.22 times the sum of their covalent radii plus 0.1 Å, and hollows of different stacking aren't told apart.", "search": "The learned potential PET-MAD began 18 scans and 40 guesses with the bonds half made, and refined the lowest, which it also tried at 24 other places. Another learned potential climbed from 32 copies of the lowest tops. DFT tried 4 of the lowest paths, and a lower one may exist. Moves between sites and conformers are taken to be faster than the step. One calculator jumped between all these structures, which is the likely cause of any warning on its trajectory's energy.", "known_errors": ["Against 15 barriers of small molecules on Ru, Rh, Ir and NiAl, derived from measurements (three are those of functionals that match molecular beams, one of them RPBE), the mean absolute error was 0.41 eV (46% of the mean size) in rev-vdW-DF2, 0.50 (55%) in r²SCAN+rVV10, 0.35 (39%) in optB88-vdW and 0.16 (18%) in RPBE. On average rev-vdW-DF2 put the 7 from the gas 0.56 eV (77%) too low, the 5 splittings on the surface 0.29 eV (31%) too low and the 3 recombinations 0.28 eV (22%) too high. In rev-vdW-DF2, 29 differences between them of over 0.2 eV (0.87 on average) were 58% off, and 86% had the right sign. So rev-vdW-DF2 missed our pass mark (0.2 eV and 25%, with differences under 50% off and 85% right in sign). RPBE met it. Trends between faces are barely tested. No measured case had a halogen, a precursor or a large ligand, or was on Mo or a silicide.", "A random 162 steps were searched again on PET-MAD alone, about three times as hard and from another seed. In rev-vdW-DF2 its top was over 0.1 eV lower (about 14% of a typical barrier) in 24, and that much higher in 11. Only 10 of the lower ones were converged saddles that lead to the products, and those were at most 0.5 eV lower.", "As a test of the program alone, VASP made r²SCAN+rVV10 single points on the same structures for 1099 steps of smaller fragments without spin. Its barriers differed from our DFT code's by a mean 0.004 eV (0.6% of their mean size), and by at most 0.03."], "outcome": "The top is a saddle that was converged on DFT's forces, with a negative curvature along its mode. DFT relaxations from its two sides gave the structures before and after it. Those could stop at 0.05 eV/Å, so either may be a shelf and no true minimum.", "top_above_the_reactants_eV": {"rev-vdW-DF2": 0.93, "r²SCAN+rVV10": 1.02, "optB88-vdW": 0.89, "RPBE": 1.03, "range": "0.14 eV, 14% of their mean size (0.13 eV without RPBE)"}, "reaction_energy_eV": {"rev-vdW-DF2": 0.64, "r²SCAN+rVV10": 0.71, "optB88-vdW": 0.59, "RPBE": 0.78, "range": "0.19 eV, 28% of their mean size (0.12 eV without RPBE)", "signs": "agree"}, "rates": {"about": "By transition-state theory, at kT/h over the highest in free energy of the top and the two sides, with no tunnelling, diffusion or count of equivalent paths. Where two fragments meet, a constant is per site, and is to be multiplied by both coverages. The adsorbate's atoms vibrate harmonically on a rigid slab, with imaginary modes and those under 50 cm⁻¹ raised to that, which understates the entropy of what is loosely bound.", "°C": [200, 300, 400], "forward": {"rev-vdW-DF2_zero_point_change_to_the_top_eV": -0.12, "rev-vdW-DF2_prefactor_over_the_top_at_300_°C_per_s": "9.4e+10", "log10_rate_constant_per_s": {"rev-vdW-DF2": [2.4, 3.8, 4.8], "r²SCAN+rVV10": [1.5, 3.1, 4.2], "optB88-vdW": [2.9, 4.2, 5.2], "RPBE": [1.3, 2.9, 4.1], "range": [1.6, 1.3, 1.1], "range_without_RPBE": [1.4, 1.1, 1.0]}}, "backward": {"rev-vdW-DF2_zero_point_change_to_the_top_eV": 0.01, "rev-vdW-DF2_prefactor_over_the_top_at_300_°C_per_s": "6.9e+11", "log10_rate_constant_per_s": {"rev-vdW-DF2": [8.7, 9.2, 9.6], "r²SCAN+rVV10": [8.5, 9.1, 9.4], "optB88-vdW": [8.6, 9.2, 9.5], "RPBE": [9.1, 9.5, 9.8], "range": [0.6, 0.4, 0.4], "range_without_RPBE": [0.2, 0.1, 0.2]}}}, "in_rev-vdW-DF2": {"apart": {"H2O*": "O to 1 Sc", "I*": "I to 2 Al and 1 Sc", "HI*": "I to 1 Sc", "OH*": "O to 2 Al and 1 Sc"}, "along_the_path": {"before": {"eV_against_the_top_on_the_structures_mesh": -0.97, "parting_O1–H3_Å": 0.98, "forming_H3–I4_Å": 3.27, "bonded": "O to 1 Sc; I to 2 Al and 1 Sc"}, "top": {"eV_against_the_top_on_the_structures_mesh": 0.0, "parting_O1–H3_Å": 1.69, "forming_H3–I4_Å": 1.72, "bonded": "O to 1 Al and 1 Sc; I to 1 Sc"}, "after": {"eV_against_the_top_on_the_structures_mesh": -0.22, "parting_O1–H3_Å": 4.85, "forming_H3–I4_Å": 1.67, "bonded": "O to 1 Al and 1 Sc; I to 1 Sc"}}, "at_the_top": {"bonds_to_the_slab_Å": {"O1–Al(s)": [1.94], "O1–Sc(s)": [2.26], "I4–Sc(s)": [3.53]}, "own_bonds_Å": {"O1–H2": 0.98, "H3–I4": 1.72}, "bader_charge_e": -0.87, "bader_charges_e": {"O1": -1.38, "H2": 0.55, "H3": 0.13, "I4": -0.17}, "work_function_eV": {"clean": 4.43, "with_it": 4.14}, "d_band_centre_of_the_bonded_atoms_when_clean_eV": 1.95, "largest_move_of_a_slab_atom_Å": 0.4, "wavenumbers_cm-1": "60i 23 32 145 228 330 538 578 700 787 1391 3567", "structure_Å": "O1 0.00 0.00 1.45; H2 0.04 -0.71 2.13; H3 0.40 1.42 2.27; I4 0.91 2.93 2.91; Sc(s) -1.66 -0.26 -0.05; Al(s) 1.27 -0.30 0.02; Sc(s) 1.15 4.69 -0.13"}}, "run_times": ["a search for a fragment's poses with the learned potential PET-MAD (67 atoms): 95 s on 16 vCPUs (AMD EPYC).", "a search for a step's saddles with the learned potential PET-MAD (68 atoms): 630 s on 16 vCPUs (Intel Xeon).", "rev-vdW-DF2 search for a saddle and its ends in our DFT code, with the learned potential PET-MAD choosing the steps, 2 runs (68 atoms): 236 to 2,424 s each on 16 vCPUs (AMD EPYC, Intel Xeon).", "rev-vdW-DF2 relaxation of a slab in our DFT code (64 atoms): 17 s on 16 vCPUs (AMD EPYC).", "rev-vdW-DF2 single point on a slab in our DFT code, with a search for lower electronic states, 3 runs (64 to 68 atoms): 14 to 216 s each on 16 vCPUs (AMD EPYC, Intel Xeon).", "r²SCAN+rVV10 single point on a slab in our DFT code, with a search for lower electronic states, 2 runs (64 to 68 atoms): 59 to 308 s each on 16 vCPUs (AMD EPYC, Intel Xeon).", "optB88-vdW single point on a slab in our DFT code, with a search for lower electronic states, 2 runs (64 to 68 atoms): 23 to 40 s each on 16 vCPUs (AMD EPYC, Intel Xeon).", "RPBE single point on a slab in our DFT code, with a search for lower electronic states, 2 runs (64 to 68 atoms): 12 to 72 s each on 16 vCPUs (AMD EPYC, Intel Xeon).", "searches for saddles and their ends with a learned potential, and not DFT (68 atoms): 25 s on one shared H100.", "rev-vdW-DF2 force constants of an adsorbate by finite differences in our DFT code (68 atoms): 176 s on 16 vCPUs (Intel Xeon)."]}